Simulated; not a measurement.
{"formula": "Y5In3", "space_group": "I4/mcm", "property": "Bader charges", "method": {"name": "r²SCAN, with Bader's analysis of the density", "program": "our DFT code", "known_error": "In our tests on over 100 crystals, our DFT code's and VASP's mean charges of an element differed by 0.01 e in the median, and by about 0.3 e at most, in perchlorates, where our DFT code's match a calculation with all the electrons."}, "notes": ["Sites are numbered by element in the order of the structure's list, and are given only where an element's atoms differ by 0.05 e or more.", "A Bader charge is not an oxidation state: in a salt it's usually smaller, and in an alloy it also counts how the atoms share the space.", "Our own script averages the atoms' charges, and gives any maximum of the density on a bond between two like atoms of a non-metal or metalloid to those atoms.", "Electrons between the atoms, as in an electride, count as an atom's unless the density has a maximum there."], "caution": "The crystal's structure or ground state is in some doubt; see the notes after the results.", "values": {"mean_charges_e": {"Y": 1.35, "In": -2.25}, "charges_of_unlike_sites_e": {"Y1": 1.03, "Y2": 1.43, "In1": -1.96, "In2": -2.39}, "mean_basin_volumes_Å3": {"Y": 20.3, "In": 42.4}}, "structure": {"cell": {"a": 12.181, "c": 6.164}, "sites": [["Y", "4b", 0, 0.5, 0.25], ["Y", "16k", 0.0828, 0.217, 0], ["In", "4a", 0, 0, 0.25], ["In", "8h", 0.1598, 0.6598, 0]], "relaxed_in": "r²SCAN", "starting_structure": "a calculated one from the Open Quantum Materials Database"}, "ground_state": {"method": "r²SCAN", "program": "our DFT code", "energy_above_hull_meV_per_atom": 0, "magnetic_order": "ferromagnetic", "kind_of_order_is_decided_in_this_method": false}, "notes_on_the_results": {"notes": ["The remaining notes are on the crystal's structure and ground state.", "The magnetic order is undecided, since a rougher run with opposed spins, which are slight within the atomic spheres, ended near or below parallel spins and wasn't followed up. DFT often gives a metal weak moments that the real one lacks, so this one's may not be real."]}, "run_times": {"this_property": ["Our DFT code, r²SCAN single point with Bader charges, 2 runs (16 atoms, 192 k-points, spin-polarised): 47 to 58 s each on 16 vCPUs (AMD EPYC)."]}}